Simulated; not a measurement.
{"material": "amorphous Fe₆₇P₁₈Si₁₀Ni₅", "nominal_atomic_percent": {"Fe": 67.0, "Ni": 5.0, "P": 18.0, "Si": 10.0}, "how_its_cells_were_made": "The learned potential PET-OMat-S 1.0 cooled 4 melts of about 100 atoms (starting temperature 1600 to 1900 K) at 17 to 20 K/ps, with its pressure corrected to DFT's, to 45% of their starting temperature, and then to 300 K in a few ps. VASP, in r²SCAN at one k-point, with collinear spin from a ferromagnetic start, then relaxed each glass's atoms and volume at 0 K. So fast a quench leaves more disorder than a real glass has, and the composition may really crystallise or unmix.", "cell": "Number 4 of 4. One cell's values scatter about the glass's.", "atoms_in_the_cell": {"Fe": 67, "Ni": 5, "P": 18, "Si": 10}, "structure": {"method": "A learned potential's quench, relaxed in r²SCAN by VASP.", "cubic_cell_side_angstrom": 10.532, "positions_angstrom": {"Fe": [[9.47, 5.12, 7.81], [5.72, 8.78, 1.04], [1.41, 5.99, 6.08], [7.73, 8.54, 4.91], [9.17, 2.68, 7.35], [3.28, 5.48, 10.2], [5.31, 3.83, 4.46], [3.21, 0.72, 9.06], [9.28, 6.53, 5.77], [2.2, 3.2, 2.84], [7.68, 6.55, 0.85], [4.85, 8.15, 4.99], [10.48, 2.37, 3.38], [7.19, 10.2, 9.91], [6.09, 5.44, 2.71], [6.52, 7.71, 9.5], [9.19, 1.61, 9.8], [2.8, 7.85, 6.79], [2.95, 9.45, 0.14], [1.96, 6.11, 2.19], [8.42, 6.36, 3.34], [5.06, 0.59, 0.73], [6.42, 6.15, 5.05], [2.81, 1.92, 0.6], [1.08, 3.95, 7.18], [4.1, 7.64, 2.65], [0.61, 1.99, 5.97], [5.46, 1.15, 8.05], [6.29, 2.85, 2.23], [1.59, 8.67, 2.29], [9.92, 10.45, 1.75], [8.77, 2.34, 1.72], [0.39, 5.62, 10.39], [7.81, 3.6, 3.98], [5.27, 5.58, 8.56], [4.37, 9.66, 7.13], [10.08, 7.34, 1.55], [7.39, 6.78, 7.26], [6.81, 9.28, 7.59], [4.14, 1.69, 3.01], [3.89, 7.69, 9.2], [3.17, 9.8, 4.38], [0.38, 2.51, 0.75], [1.71, 9.41, 8.36], [3.59, 5.5, 3.93], [6.95, 2.28, 6.09], [5.73, 9.93, 3.3], [2.08, 3.53, 9.34], [0.38, 8.52, 10.15], [0.55, 8.53, 5.75], [8.73, 0.12, 6.29], [4.37, 1.52, 5.58], [9.5, 9.92, 8.76], [6.14, 4.54, 0.17], [2.9, 3.56, 5.32], [7.03, 3.43, 8.33], [0.28, 0.05, 4.38], [1.66, 0.62, 2.33], [2.43, 0.32, 6.43], [7.95, 8.85, 2.24], [6.23, 10.43, 5.62], [10.26, 4.69, 2.16], [6.93, 2.14, 10.34], [8.81, 4.21, 10.38], [4.09, 4.42, 1.9], [9.2, 6.98, 9.35], [0.95, 1.54, 8.45]], "Ni": [[4.21, 5.65, 6.2], [9.86, 4.21, 5.32], [8.19, 0.44, 3.72], [4.49, 3.23, 9.06], [0.29, 6.84, 3.87]], "P": [[10.41, 3.47, 9.11], [6.36, 7.67, 3.2], [8.88, 8.42, 7.01], [5.22, 7.41, 7.17], [9.74, 8.73, 3.55], [3.73, 9.99, 2.16], [8.64, 8.67, 0.15], [7.51, 5.54, 9.14], [9.06, 2.01, 5.07], [2.22, 1.48, 4.4], [0.29, 10.49, 6.94], [1.92, 4.21, 0.93], [7.92, 4.47, 1.88], [6.21, 1.6, 4.06], [7.74, 1.02, 8.12], [5.0, 9.74, 9.44], [2.13, 7.34, 0.31], [4.86, 2.76, 0.59]], "Si": [[2.8, 5.45, 7.95], [1.0, 0.29, 10.44], [0.54, 7.28, 7.91], [2.41, 7.52, 4.4], [5.06, 6.52, 0.68], [1.14, 4.74, 4.14], [2.98, 2.43, 7.45], [7.25, 0.49, 1.6], [7.71, 4.56, 6.22], [5.09, 3.63, 6.86]]}}, "density": {"method": "The volume that VASP's r²SCAN gave after the learned potential's quench.", "known_error": "Against 31 measured amorphous metals it was 3% high on average, and its root-mean-square error in a change was 9%.", "g_per_cm3": 6.93}}